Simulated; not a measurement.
{"property": "core-level binding energies and their shifts (XPS)", "surface": "hydroxylated monoclinic HfO₂(001), with 7.6 bridging OH per nm²", "species": "What this step leaves on the surface.", "step": "First ligand exchange, on hydroxylated monoclinic HfO₂(001), with 7.6 bridging OH per nm²: MgCp₂ binds at O–H and loses Cp as CpH", "equation": "O–H* + MgCp₂ → O–Mg(C₅H₅)* + CpH", "notation": "A star marks what is bound to the surface. Cp is cyclopentadienyl.", "molecules": ["MgCp₂, bis(cyclopentadienyl)magnesium", "CpH, cyclopentadiene"], "structure_from": "r²SCAN+rVV10 in our DFT code relaxed it, after a search with a learned potential. In that functional the step's energy is -1.85 eV, where a negative one is downhill. That doesn't show that the step occurs, and the product may have lower forms.", "series": ["Core levels after a step on several surfaces: MgCp₂ binds at X–H and loses Cp as CpH, changing the surface", "Core levels after a step on hydroxylated monoclinic HfO₂(001), with 7.6 bridging OH per nm²: MgCp₂ loses one Cp after another, the first as it arrives from the gas, changing the number of ligands already lost"], "slab": "The slab was cut from the bulk crystal, with 4 trilayers, of which the lowest is held. Water was split on it, at places that were sought with the learned potential PET-MAD and ranked in r²SCAN+rVV10. Its back has the same ending, which is held too. Here its cell has 72 O, 32 Hf, 20 H, Mg and 5 C in all, on 1.06 nm², which makes 0.95 of the added species per nm².", "definition": "A binding energy is the energy that takes one electron out of that atom's core shell, with the other electrons relaxed and the nuclei held, as in the main line of an X-ray photoelectron spectrum (XPS). It counts from the clean face's vacuum level, with the substrate's own lines held where they are on the clean face, as spectra are aligned in practice. A measured spectrum counts from the sample's Fermi level, and so lies several eV lower, so it's the distances between the lines here, the substrate's included, that compare with one. A shift is this line less the other, so that a positive one is a higher binding energy. Its initial-state part is the change in the depth of the shell's Kohn–Sham level without a hole, and its final-state part is the rest, which is negative where the hole is better screened. Satellites, multiplets and vibrations are left out.", "method": "Plane-wave PAW DFT in VASP 6.6.1, in r²SCAN, HSE06 and PBEsol, all on that one structure, with a cutoff of 450 eV, real-space projectors, Gaussian smearing of 0.05 eV, the Γ point, and the Coulomb kernel cut off across the vacuum. The PAW files are O, Hf_sv_GW, H, Mg_GW and C. Each energy is the difference of two self-consistent total energies, with and without the hole (ΔSCF). The hole is spherical and has no spin, and the rest of the core is frozen. The runs have no spin. The electron leaves the slab. Our own classical correction turns the thin slab, with a hole in every cell, into a thick solid with one hole. It treats the hole as a charge in a layered dielectric (after Komsa and Pasquarello, Phys. Rev. Lett. 110, 095505, 2013), whose permittivity is the slab's own answer to a field in r²SCAN. With a hole the bands' fillings are held, with few or no empty bands, so VASP's warnings of too few bands and of their order are expected. The energy is minimised until a step gains under 3 meV, or for at most 16 steps (twice, if those still gain over 30), in PBEsol from the ground state's orbitals, and then in each other functional from the last one's. That aims at the state which grows out of the ground state, though where the hole pulls an empty level down, electrons can drift into it. Charges are Bader's, from critic2, and count the hole's own. They're only a rough guide to a shift, since a hole makes its atom's basin swell, and the border between two atoms of one element moves easily. So a species' gain of Bader electrons overstates what the hole draws from the slab, most of all where its atom is bonded to the surface. A bond here is a distance within about 0.4 Å of the sum of two covalent radii.", "scale": "The calculation gives only differences, so each functional is made to match one measured line of each element, which no shift depends on: Mg 2p3/2 at 49.5 eV from the Fermi level in magnesium (as given by the X-Ray Data Booklet), with HSE06 made to match r²SCAN on MgCp2 gas instead; C 1s at 290.84 eV in CH4 gas (as given by Wang and Chong, 2025); O 1s at 539.9 eV in H2O gas (as given by Ozaki et al., 2016); Hf 4f7/2 at 14.2 eV from the Fermi level in hafnium (as given by the X-Ray Data Booklet), with HSE06 made to match r²SCAN on HfCl4 gas instead. ", "known_errors": "Our lab check was on OH, water and small molecules on oxides, half of them on TiO₂. r²SCAN missed 14 measured shifts between two lines of one element in one sample by 0.30 eV on average, or 11% of their mean size (HSE06 by 0.31 eV and PBEsol by 0.29 eV), and by 1.1 at most, and had the right sign in 14 of the 14 of 0.2 eV or more. It missed 4 distances between lines of unlike elements by 0.34 eV on average, or 0.16% (HSE06 by 0.26 eV and PBEsol by 0.53 eV), and by 0.5 at most. That met our own marks. It had no case like this one, with such a species on this sort of substrate, so these values' errors may be larger. The scale of Mg and Hf is set in a metallic crystal, and carries over to other materials less well. On such scales r²SCAN's binding energies of gases were off from measurements by -0.1 to +0.1 eV for Sn, -1.2 to -0.3 eV for Ti, -1.1 to -0.3 eV for Cr, +0.3 to +0.4 eV for Fe and +0.2 to +0.9 eV for Co (at most 0.3%), and no other element was tested. A distance between such a line and another element's has that error too, and shifts between like compounds should be surer. On the molecules by which we chose the PAW files, r²SCAN's shifts differed on average from those of all-electron PySCF, whose whole core relaxes, by 0.29 eV for Mg (12%; 4 molecules; 0.07 eV in the final-state part alone), 0.05 eV for C (1%; 10 molecules; 0.03 eV in the final-state part alone), 0.03 eV for O (2%; 8 molecules; 0.05 eV in the final-state part alone) and 0.04 eV for Hf (2%; 3 molecules; 0.25 eV in the final-state part alone). In tests on a few insulators and semiconductors, a line moved by 0.03 eV on average and 0.16 at most with the holes twice as far apart, at the same coverage (21 holes, in PBEsol); by 0.03 eV on average and 0.10 at most with a thicker slab (9 holes, in PBEsol); by 0.01 eV on average and 0.08 at most with a finer k-mesh (15 holes, in PBEsol); by 0.03 eV on average and 0.13 at most with a cutoff of 600 eV and exact projectors (9 holes, in r²SCAN). Between our thin slabs of one compound, the distance of the substrate's own lines from each other varies by up to about 0.4 eV (0.7 in SrTiO₃). No shift of a surface species from a free molecule was checked against measurements, and such a one also has the error of the face's vacuum level. The lines are for this coverage, and include the field of the species in the other cells. In three PBEsol tests outside metals, a quarter of the coverage moved a line by 0.14 to 0.37 eV, or 14 to 27% of the species' change to the vacuum level. A line also depends on its structure: bonds 0.02 Å shorter moved one molecule's Hf 4f by 0.22 eV.", "substrate": {"about": "Its own lines are of a hole on one atom near the clean slab's middle, which is only 5 Å under its outermost atoms, moved by their initial-state shifts to the mean of that element's atoms there.", "binding_energy_eV": {"Hf 4f7/2": {"r²SCAN": 21.39, "HSE06": 21.39, "PBEsol": 21.0}, "O 1s": {"r²SCAN": 535.3, "HSE06": 535.31, "PBEsol": 535.4}}, "standard_deviation_of_those_atoms'_levels_in_r²SCAN_eV": {"Hf": 0.03, "O": 0.16}, "electronic_permittivity_in_the_slab's_middle_in_r²SCAN": 4.3, "change_of_the_vacuum_level_from_the_clean_face's_in_r²SCAN_eV": 0.29}, "lines": [{"line": "Mg 2p3/2", "atom": "Mg1", "which_is": "Mg in C5H5Mg, bonded to 5 C, and to 3 O of the surface", "atoms_like_it_with_itself": 1, "bond_lengths_ang": {"C": [2.34, 2.36, 2.37, 2.4, 2.4], "surface O": [2.0, 2.0, 2.03]}, "height_over_the_clean_face's_outermost_heavy_atom_ang": 0.9, "binding_energy_eV": {"r²SCAN": 54.97, "HSE06": 55.04, "PBEsol": 54.78}, "shifts": [{"from": "free MgCp2's Mg bonded to 10 C", "eV": {"r²SCAN": -1.69, "HSE06": -1.62, "PBEsol": -1.72}, "initial-state_part_in_r²SCAN_eV": -0.79, "final-state_part_in_r²SCAN_eV": -0.9}], "in_r²SCAN": {"bader_charge_without_and_with_the_hole_e": [1.67, 2.23], "species'_gain_of_bader_electrons_with_the_hole": 0.21, "correction_for_the_hole's_images_already_included_eV": 3.39}}, {"line": "C 1s", "atom": "C2", "which_is": "C in C5H5Mg, bonded to H, 2 C and Mg", "atoms_like_it_with_itself": 5, "bond_lengths_ang": {"H": [1.08], "C": [1.41, 1.42], "Mg": [2.37]}, "height_over_the_clean_face's_outermost_heavy_atom_ang": 2.6, "binding_energy_eV": {"r²SCAN": 288.83, "HSE06": 288.89, "PBEsol": 288.9}, "shifts": [{"from": "free MgCp2's C bonded to H, 2 C and Mg", "eV": {"r²SCAN": -1.14, "HSE06": -1.12, "PBEsol": -1.18}, "initial-state_part_in_r²SCAN_eV": -0.19, "final-state_part_in_r²SCAN_eV": -0.95}], "in_r²SCAN": {"bader_charge_without_and_with_the_hole_e": [-0.17, -1.27], "species'_gain_of_bader_electrons_with_the_hole": 0.1, "range_of_the_like_atoms'_initial-state_shifts_from_this_one_eV": [-0.03, 0.05], "correction_for_the_hole's_images_already_included_eV": 3.64}}, {"line": "O 1s", "atom": "O3", "which_is": "surface O bonded to H and 2 Hf, and to Mg of the species", "atoms_like_it_with_itself": 1, "bond_lengths_ang": {"H": [0.96], "Hf": [2.18, 2.37], "species Mg": [2.03]}, "height_over_the_clean_face's_outermost_heavy_atom_ang": 0.2, "binding_energy_eV": {"r²SCAN": 537.03, "HSE06": 537.01, "PBEsol": 537.01}, "shifts": [{"from": "the substrate's own line", "eV": {"r²SCAN": 1.72, "HSE06": 1.7, "PBEsol": 1.61}, "initial-state_part_in_r²SCAN_eV": 0.57, "final-state_part_in_r²SCAN_eV": 1.15}], "in_r²SCAN": {"bader_charge_without_and_with_the_hole_e": [-1.42, -0.88], "correction_for_the_hole's_images_already_included_eV": 3.17}}, {"line": "O 1s", "atom": "O4", "which_is": "surface O bonded to 2 Hf, and to Mg of the species", "atoms_like_it_with_itself": 2, "bond_lengths_ang": {"Hf": [2.03, 2.08], "species Mg": [2.0]}, "height_over_the_clean_face's_outermost_heavy_atom_ang": -0.7, "binding_energy_eV": {"r²SCAN": 534.8, "HSE06": 534.77, "PBEsol": 534.91}, "shifts": [{"from": "the substrate's own line", "eV": {"r²SCAN": -0.5, "HSE06": -0.54, "PBEsol": -0.49}, "initial-state_part_in_r²SCAN_eV": -0.68, "final-state_part_in_r²SCAN_eV": 0.18}], "in_r²SCAN": {"bader_charge_without_and_with_the_hole_e": [-1.38, -0.82], "range_of_the_like_atoms'_initial-state_shifts_from_this_one_eV": [0.0, 0.25], "correction_for_the_hole's_images_already_included_eV": 3.12}}], "agreement_of_the_functionals": {"shifts_whose_sign_they_agree_on": 4, "shifts_whose_sign_they_disagree_on": 0, "their_mean_span": "0.08 eV, or 6% of the shifts' mean size"}, "clean_face's_top_atoms'_binding_energies_in_r²SCAN_eV": ["O bonded to H and 2 Hf, 0.0 Å deep: 536.45", "O bonded to 2 Hf, 0.3 Å deep: 534.67", "O bonded to 3 Hf, 1.7 Å deep: 535.20", "O bonded to 4 Hf, 2.8 Å deep: 535.68", "O bonded to H and 2 Hf, 0.7 Å deep: 536.60"], "structure": {"about": "In Å, with z along the outward normal. The atoms with lines are numbered, and the rest of the species and the slab's nearest atoms follow.", "cell_ang": [[10.179, 0.0, 0.0], [0.0, 10.368, 0.0], [0.0, 0.0, 25.0]], "atoms": ["Mg1 0.00 0.00 0.00", "C2 -1.48 -0.51 1.78", "O3 1.48 -1.21 -0.70", "O4 -0.98 -0.87 -1.52", "C -0.97 1.69 1.40", "C 0.12 1.10 2.08", "C -0.19 -0.26 2.32", "C -1.96 0.69 1.21", "H -1.02 2.72 1.10", "H 1.04 1.60 2.38", "H 0.42 -0.98 2.85", "H -2.02 -1.45 1.84", "H -2.95 0.84 0.80", "H 1.98 -1.93 -0.31", "O 1.03 1.30 -1.11", "Hf 0.15 -2.36 -2.30", "Hf -2.72 0.16 -2.02", "Hf 2.37 0.21 -2.10", "O -4.16 1.24 -1.17", "H -3.10 -1.99 -0.36", "H -3.08 3.18 -0.37", "O 1.00 -3.79 -1.13", "O 1.74 -1.26 -3.36", "O -3.65 -1.36 -0.83", "O 4.14 -0.80 -1.53", "O -1.50 1.74 -2.57", "O -0.57 -1.69 -4.24", "O -1.51 -3.49 -2.63", "O -3.33 -1.26 -3.40", "O -0.95 -5.98 -1.50", "H -0.35 -5.41 -0.99", "H 4.77 -0.17 -1.11", "O 1.45 -6.49 -0.85", "H 2.02 -7.11 -0.37", "O -3.60 3.81 -0.86"]}, "run_times": ["the ground state of a slab in VASP, in PBEsol and then r²SCAN and then HSE06, with its answer to a field (130 atoms): 2,119 s on 16 vCPUs (AMD EPYC).", "a core hole of a slab in VASP, in PBEsol and then r²SCAN and then HSE06, 4 runs (130 atoms): 1,481 to 1,894 s each on 16 vCPUs (AMD EPYC)."]}